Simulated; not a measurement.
{"formula": "CaLa5Ag4", "space_group": "P4/mmm", "property": "magnetic moments under pressure", "method": {"name": "r²SCAN, from cells of slightly less and more volume with the shape and atoms relaxed, at 0 K", "program": "dft", "known_error": "In our tests of r²SCAN on three strongly magnetic metals, the net moment's fall with pressure was within 12% of the measured one in two of them, but three times too small in YFe₂, and in 29 crystals whose d ln m/d ln V was 1 or more, another meta-GGA found no magnetic order in half, and typically differed by a factor of two in the rest."}, "caution": "Some of these results are doubtful; see the notes after them.", "values": {"log_moment_slope_with_log_volume": null, "hydrostatic_bulk_modulus_GPa": 39.3}, "structure": {"cell": {"a": 3.815, "c": 21.028}, "sites": [["Ca", "1a", 0, 0, 0], ["La", "1d", 0.5, 0.5, 0.5], ["La", "2h", 0.5, 0.5, 0.1392], ["La", "2h", 0.5, 0.5, 0.3184], ["Ag", "2g", 0, 0, 0.2273], ["Ag", "2g", 0, 0, 0.4091]], "relaxed_in": "r²SCAN", "starting_structure": "a calculated one from the Alexandria database"}, "ground_state": {"method": "r²SCAN", "program": "dft", "energy_above_hull_meV_per_atom": 42, "magnetic_order": "ferromagnetic", "kind_of_order_is_decided_in_this_method": false}, "notes_on_the_results": {"notes": ["With 2% less and more volume (steps of 0.02 in ln V), and the shape and atoms relaxed, in the same magnetic order, the pressure changes by +0.81 and −0.76 GPa, which is a bulk modulus of 39.3 GPa. Each 1% of volume changes a by 0.30% and c by 0.39%.", "The integral of the spin density's size, which is 0.19 μB per atom, changes by −0.67% when squeezed and by −0.31% when stretched. Those make no single slope, as where the spin state changes. The squeezed side alone gives a d ln m/d ln V of 0.33 and the stretched side −0.16, and neither counts as a result.", "Its elastic constants didn't settle whether the structure is mechanically stable, and these results are for it with its symmetry kept.", "The remaining notes are on the crystal's structure and ground state.", "The magnetic order is undecided, since a rougher run with opposed spins, which are slight within the atomic spheres, ended near or below parallel spins and wasn't followed up. DFT often gives a metal weak moments that the real one lacks, so this one's may not be real.", "In its magnetic order, a distortion shifts atoms by up to 0.05 Å, which is averaged out in the structure that is given."]}, "run_times": {"this_property": ["r²SCAN relaxation in a fixed cell, 6 runs (20 atoms, 160 k-points, spin-polarised): from 3.3 min (1 step) to 6.0 min (3 steps) on 16 vCPUs (AMD EPYC), summing to 27 min."]}}